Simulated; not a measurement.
{"formula": "KY3F10", "space_group": "Fm-3m", "property": "point defect", "of": {"defect": "Hf on Y's site"}, "method": {"name": "HSE06 supercell at one k-point, with the atoms held where r²SCAN left them after a search in PBEsol, and corrected for its size", "program": "VASP 6.6.1, with our DFT code for the band gap and the permittivities, and pydefect 0.10.1 for the correction"}, "notes": ["Charges from +1 to −1 were calculated, in a supercell of 112 atoms whose images lie 11.5 Å apart. There, at one mean-value k-point, away from Γ, VASP relaxed eleven defect structures with PBEsol, and then, with r²SCAN, the best at each charge that the defect held. A relaxation stops, often at its first step in the second functional, once it is predicted to gain under 4 meV more in the first or 8 meV in the second, and that gain is counted. One that runs out of steps may have up to 50 meV left. The size correction (after Kumagai and Oba) uses a static permittivity of 9.4.", "Where Hf has a partly filled d or f shell, its levels are less sure, since its structures and spins come from semilocal functionals, and a hybrid too can misplace such a shell.", "Each charge's spin was chosen at a k-point that splits degenerate levels, and in PBEsol unless another came close there, so a higher one may be the true one. Only the nearest neighbours are listed, so longer bonds may be left out.", "Spin–orbit coupling is left out, though it is strong in the 5d shell of Hf, so any level or spin that involves that shell is less sure.", "The remaining notes are on the crystal's structure and ground state.", "The gap of a halide in r²SCAN is typically 25 to 35% too narrow, by our tests."], "caution": "Some of these results are doubtful; see the notes after them.", "values": {"host_band_gap_eV": 9.16, "stable_charges": [1, 0, -1], "transition_levels": [{"charges": "+1/0", "above_valence_band_eV": 7.92, "below_conduction_band_eV": 1.24}, {"charges": "0/-1", "above_valence_band_eV": 8.21, "below_conduction_band_eV": 0.95}]}, "structure": {"cell": {"a": 11.54}, "sites": [["K", "8c", 0.25, 0.25, 0.25], ["Y", "24e", 0.2599, 0, 0], ["F", "32f", 0.3879, 0.3879, 0.3879], ["F", "48h", 0, 0.1659, 0.1659]], "relaxed_in": "r²SCAN", "starting_structure": "a measured one from the Crystallography Open Database"}, "ground_state": {"method": "r²SCAN", "program": "our DFT code", "energy_above_hull_meV_per_atom": 0, "magnetic_order": "none"}, "notes_on_the_results": {"notes": ["VASP then ran HSE06 on three of the defect's structures and on the perfect cell, with the atoms held. Those are the states that were stable in r²SCAN or might become so, with any other spin that lay lowest in PBEsol but that neither of the two could hold, and the hybrid hasn't tested any other charge. The valence-band top is the perfect cell's highest level, moved by r²SCAN's step from its k-point to the true top, and the gap of 9.2 eV is HSE06's by our DFT code.", "As the Fermi level rises through the gap, the defect's charge goes from +1 to 0, then −1. (+1/0) lies 7.92 eV above the valence-band top and 1.24 eV below the conduction-band bottom. (0/−1) lies 8.21 eV above the valence-band top and 0.95 eV below the conduction-band bottom.", "Counting from the valence-band top, the study from r²SCAN's energies, in the same gap, has (+1/0) at 7.76 eV; (0/−1) at 8.05 eV.", "At a charge of +1, it has 8 F at 2.05 to 2.19 Å, where Y had 8 F at 2.20 to 2.35 Å. At a charge of 0, with one unpaired electron and 77% of the atoms' spin on one Hf, it has 8 F at 2.07 to 2.32 Å, where Y had 8 F at 2.20 to 2.35 Å. At a charge of −1, it has 8 F at 2.06 to 2.41 Å, where Y had 8 F at 2.20 to 2.35 Å.", "In the study in r²SCAN, the last electron at a charge of −1 is bound hardly more deeply, if at all, than one that traps itself in the perfect crystal, which gains 1.15 eV with its self-interaction avoided. So it may belong or pass to the host, and that charge may not be stable. HSE06 often makes so wide a gap too narrow, by a few tenths of an eV or, in the widest, by over 2 eV, so levels may lie further from one edge or both than is given, and one just inside the true gap may be missed."], "on_the_method": {"known_error": "Twenty donors' levels were 0.13 eV from measured ones on average, but the eight deeper than 0.1 eV were 0.3 off and the worst 1.2."}}, "run_times": {"this_property": ["Our DFT code, r²SCAN single point (28 atoms, 3×3×3 k-mesh): 7 s on 4 vCPUs (AMD EPYC).", "Our DFT code, HSE06 single point (28 atoms, 16 k-points): 31 s on 16 vCPUs (AMD EPYC).", "Our DFT code, r²SCAN single point with band energies (28 atoms, 4×4×4 k-mesh, bands at 4 k-points): 10 s on 4 vCPUs (AMD EPYC).", "Our DFT code, r²SCAN DFPT Γ-point phonons, permittivity and Born charges with their ground state (28 atoms, 3×3×3 k-mesh, further k-points of its own for the field's response): 38 s on 16 vCPUs (AMD EPYC).", "pydefect, finite-size charge corrections, 12 runs: 2 to 3 s each on 4 vCPUs, summing to 25 s.", "Its runs, timed or not, include those on the perfect crystal, and the semilocal search for the defect's structures."]}}